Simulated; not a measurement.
{"formula": "K2Cu2MgSe4", "space_group": "C2/m", "property": "electric field gradients and quadrupole couplings", "method": {"name": "r²SCAN", "program": "dft", "known_error": "In our tests on 74 crystals, 83 quadrupole couplings of various elements lay typically 10% from the measured ones, and within 25% four times in five, though small ones can be far off."}, "notes": ["The gradients are for atoms at rest. Vzz is the tensor's principal value of largest size. A coupling is the size of eQVzz/h, for the isotope's tabulated quadrupole moment Q (Stone, IAEA, INDC(NDS)-0833, 2021). A site's number counts its element's sites in the structure's order."], "caution": "Some of these results are doubtful; see the notes after them.", "structure": {"cell": {"a": 14.991, "b": 3.827, "c": 7.827, "beta": 108.79}, "sites": [["K", "4i", 0.126, 0, 0.5453], ["Cu", "4i", 0.3194, 0, 0.0175], ["Mg", "2a", 0, 0, 0], ["Se", "4i", 0.2039, 0, 0.1808], ["Se", "4i", 0.477, 0, 0.2242]], "relaxed_in": "r²SCAN", "starting_structure": "a calculated one from the Alexandria database"}, "values": {"sites": {"K": {"Vzz_1e21_V_per_m2": -1.11, "asymmetry": 0.26, "isotope": "39K", "quadrupole_coupling_size_MHz": 1.61, "highest_NQR_line_MHz": 0.816}, "Cu": {"Vzz_1e21_V_per_m2": -4.0, "asymmetry": 0.8, "Vzz_axis": "at 15° to its shortest bond (to Se)", "isotope": "63Cu", "quadrupole_coupling_size_MHz": 21.3, "highest_NQR_line_MHz": 11.7}, "Mg": {"Vzz_1e21_V_per_m2": 1.72, "asymmetry": 0.09, "isotope": "25Mg", "quadrupole_coupling_size_MHz": 8.27, "highest_NQR_line_MHz": 2.48}, "Se1": {"Vzz_1e21_V_per_m2": -15.8, "asymmetry": 0.63}, "Se2": {"Vzz_1e21_V_per_m2": -9.8, "asymmetry": 0.56}}}, "ground_state": {"method": "r²SCAN", "program": "dft", "energy_above_hull_meV_per_atom": 64, "magnetic_order": "none"}, "notes_on_the_results": {"notes": ["By Löwdin's projections, Cu's d orbitals hold 9.67 electrons, and dxy + dx²−y² − (dxz + dyz)/2 − dz² is −0.06, with z along the axis of Vzz. These counts move charge from anions to cations, so they compare only between sites with like neighbours, and to about 0.03 electron. A positive imbalance makes Vzz more positive, but uneven p orbitals, which aren't counted, often outweigh it.", "At K, Mg, Se1 and Se2, a coarser mesh of k-points may change the gradient by up to a quarter, or by 0.04 × 10²¹ V/m² where it is small."]}, "run_times": {"this_property": ["r²SCAN single point with electric field gradients, 2 runs (9 atoms): 37 s (864 k-points) and 69 s (2,112 k-points) on 16 vCPUs (Intel Xeon).", "r²SCAN single point (9 atoms, 480 k-points): 21 s on 16 vCPUs (Intel Xeon).", "Together these used 34 vCPU-minutes."]}}